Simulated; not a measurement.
{"material": "amorphous Si₇₉C₁₃H₈ at 2.347 g/cm³", "family": "covalent amorphous films", "design": {"base": "Si", "second": "H", "second_percent": 8, "third": "C", "third_percent": 13, "fourth": null, "fourth_percent": 0, "packing": 100}, "nominal_atomic_percent": {"C": 13.0, "H": 8.0, "Si": 79.0}, "method": "One cell of this glass, which learned potentials quenched from the melt and DFT then relaxed. One cell's values scatter about the glass's. Springs hindered gas molecules from forming while it was hot, and where there is Si they also hinder any O from bonding to C or H. The density is an input. So fast a quench leaves far more dangling bonds than a real film has, and the composition may really crystallise or unmix. VASP then calculated the cells in r²SCAN+rVV10 at one k-point, without spin. A cell counts as relaxed if no force is over 0.15 eV/Å. A learned potential proposes how the ions follow a strain or a field, and directions in which it slides are pinned. That can leave one cell's modulus a fifth too high. The moduli are Voigt's averages, an upper bound. Neighbours are counted within 0.4 Å of the sum of their covalent radii but not across four-membered rings, and their means are over the atoms other than hydrogen. The mean bond length averages each kind of bond's median, and leaves out bonds to hydrogen. The formation energy is from the elements' crystals and molecules, whose runs had their own cutoff and k-meshes, with no correction. The electrons' responses are plain r²SCAN's. The spectrum is of independent electrons on a finer mesh, with the empty bands raised by HSE06's shift. The index is at 633 nm, from ε∞ in a finite field, with that spectrum's dispersion. A defect's absorption can pull a cell's index below √ε∞.", "check_against_measurements": {"summary": "Against measurements on deposited films, at their measured densities, this method's mean error, and its root-mean-square error in a change, were: Young's modulus 15% high and 31% (9 cases, and 4 with no value); index 31% high and 76% (10 cases, and 7 with no value); dielectric constant κ 4% low and 23% (13 cases, and 1 with no value). Over amorphous materials of all sorts, they were 1% high and 2% for 50 bond lengths, and 1% high and 13% for 53 coordination numbers. The index did no better than predicting no change. No formation energy or thermal conductivity was compared.", "properties": {"Young's modulus": {"bar": "missed, with an error in a change of 31%, against a bar of 22% and 143% for predicting no change", "least_change_taken_as_resolved": "37%"}, "dielectric constant κ": {"bar": "missed, with an error in a change of 23%, against a bar of 15% and 40% for predicting no change", "least_change_taken_as_resolved": "27%"}, "mean bond length": {"bar": "missed, with an error in a change of 2.7% among films, against a bar of 2% and 22% for predicting no change", "least_change_taken_as_resolved": "4%"}, "mean coordination number": {"bar": "missed, with an error in a change of 13% (15% among films), against a bar of 10% and 69% for predicting no change", "least_change_taken_as_resolved": "17%"}}, "failed": {"refractive index": "an error in a change of 76%, against a bar of 3.5% and 18% for predicting no change"}}, "atoms_in_the_cell": {"C": 14, "H": 8, "Si": 83}, "density_g_per_cm3": 2.347, "youngs_modulus_gpa": 126.684, "mean_coordination": 4.0, "mean_bond_length_angstrom": 2.255, "formation_energy_ev_per_atom": 0.264, "pressure_gpa": -1.461, "bulk_modulus_gpa": 77.876, "shear_modulus_gpa": 51.545, "hse06_gap_between_levels_at_gamma_ev": 0.204, "failures": ["It gave no response to a field. Its gap in r²SCAN is under 0.25 eV, which is too narrow for a finite field."], "structure_from_the_learned_potential": {"cubic_cell_side_angstrom": 12.105, "positions_angstrom": {"C": [[8.583, 6.789, 11.285], [5.994, 10.086, 1.221], [4.015, 9.192, 6.026], [3.759, 6.223, 1.558], [3.04, 7.913, 9.822], [5.525, 7.116, 11.245], [4.025, 9.493, 7.375], [3.411, 9.094, 0.473], [1.512, 8.655, 2.585], [5.189, 9.993, 10.223], [2.898, 11.352, 3.966], [6.91, 7.159, 1.866], [7.324, 11.813, 11.567], [4.449, 8.477, 3.389]], "H": [[0.179, 11.017, 8.104], [5.522, 10.732, 4.194], [5.235, 6.339, 10.526], [2.383, 9.298, 0.141], [3.279, 5.777, 10.927], [2.129, 7.641, 10.352], [6.241, 12.004, 5.033], [3.372, 7.025, 9.281]], "Si": [[0.228, 3.203, 2.221], [7.24, 5.345, 7.077], [2.164, 11.312, 9.616], [9.719, 7.512, 9.955], [10.249, 9.851, 10.372], [11.037, 1.35, 1.554], [5.472, 2.447, 0.605], [3.205, 3.185, 0.182], [7.437, 5.835, 3.152], [3.251, 8.038, 2.024], [6.361, 2.571, 4.518], [5.947, 0.945, 11.066], [9.933, 2.137, 4.654], [5.599, 6.275, 0.83], [8.225, 3.3, 5.822], [10.563, 6.922, 2.39], [6.857, 4.271, 0.549], [2.584, 9.164, 8.548], [6.627, 10.035, 11.447], [8.931, 11.893, 10.606], [5.637, 2.271, 9.189], [5.397, 0.88, 5.767], [7.553, 9.356, 6.971], [0.504, 6.318, 0.005], [4.221, 10.058, 4.391], [7.584, 9.115, 4.569], [8.495, 7.309, 7.81], [7.289, 11.493, 1.349], [0.186, 8.232, 1.292], [8.879, 2.605, 7.968], [8.284, 4.91, 10.937], [3.689, 0.354, 2.593], [2.315, 0.583, 7.74], [9.44, 10.87, 7.139], [2.749, 5.463, 0.163], [3.056, 0.455, 5.454], [10.995, 4.805, 1.151], [1.368, 10.527, 3.091], [11.843, 8.473, 5.755], [10.59, 1.335, 11.351], [0.708, 7.947, 7.865], [3.345, 2.538, 8.645], [11.579, 10.502, 4.561], [6.156, 8.736, 2.614], [10.326, 3.728, 11.221], [4.207, 11.525, 10.791], [8.56, 7.565, 0.93], [11.269, 9.938, 8.294], [0.283, 1.466, 7.009], [8.944, 1.78, 2.583], [7.158, 7.836, 10.686], [9.623, 9.578, 3.635], [2.55, 2.688, 2.32], [5.507, 10.186, 8.313], [11.219, 10.06, 0.375], [9.131, 9.903, 1.419], [0.504, 11.778, 1.152], [4.295, 8.509, 11.001], [1.823, 2.698, 10.458], [11.932, 6.577, 9.813], [10.752, 0.209, 5.77], [7.288, 3.994, 8.977], [1.828, 2.536, 5.479], [2.23, 6.104, 4.612], [0.615, 7.496, 3.779], [3.515, 4.913, 2.99], [11.138, 3.27, 7.858], [1.497, 5.794, 6.806], [4.04, 7.588, 5.081], [5.564, 4.699, 4.098], [0.781, 0.608, 11.007], [8.417, 0.384, 8.417], [5.039, 5.597, 6.167], [6.031, 1.188, 2.549], [3.124, 4.124, 6.888], [4.223, 10.753, 0.898], [11.516, 4.92, 6.226], [6.138, 0.394, 7.91], [8.668, 4.086, 2.065], [9.023, 7.166, 4.25], [12.087, 4.191, 9.773], [11.939, 3.391, 4.479], [10.182, 6.877, 6.188]]}}, "structure_relaxed_by_dft": {"cubic_cell_side_angstrom": 12.105, "positions_angstrom": {"C": [[8.623, 6.82, 11.307], [5.975, 10.109, 1.249], [4.057, 9.223, 6.032], [3.756, 6.189, 1.567], [3.077, 7.86, 9.79], [5.556, 7.11, 11.254], [4.031, 9.541, 7.379], [3.415, 9.058, 0.464], [1.501, 8.617, 2.568], [5.201, 9.988, 10.222], [2.882, 11.315, 4.005], [6.918, 7.145, 1.886], [7.302, 11.845, 11.583], [4.43, 8.46, 3.402]], "H": [[0.19, 11.077, 8.155], [5.495, 10.818, 3.941], [5.324, 6.342, 10.503], [2.382, 9.237, 0.117], [3.292, 5.792, 10.923], [2.173, 7.546, 10.318], [6.323, 11.92, 5.118], [3.456, 6.987, 9.242]], "Si": [[0.193, 3.219, 2.184], [7.248, 5.361, 7.062], [2.161, 11.282, 9.619], [9.714, 7.537, 9.931], [10.237, 9.888, 10.342], [11.039, 1.34, 1.555], [5.43, 2.465, 0.603], [3.162, 3.164, 0.178], [7.452, 5.786, 3.167], [3.241, 8.011, 2.018], [6.375, 2.52, 4.542], [5.891, 0.95, 11.067], [9.951, 2.139, 4.654], [5.604, 6.257, 0.838], [8.233, 3.296, 5.829], [10.604, 6.962, 2.457], [6.871, 4.259, 0.552], [2.587, 9.134, 8.548], [6.593, 10.078, 11.488], [8.909, 11.928, 10.609], [5.647, 2.325, 9.215], [5.428, 0.814, 5.78], [7.58, 9.377, 7.0], [0.493, 6.319, 12.087], [4.288, 10.071, 4.367], [7.57, 9.184, 4.582], [8.553, 7.307, 7.784], [7.277, 11.555, 1.391], [0.168, 8.241, 1.259], [8.869, 2.636, 7.999], [8.286, 4.943, 10.942], [3.619, 0.334, 2.585], [2.322, 0.571, 7.763], [9.464, 10.882, 7.14], [2.743, 5.446, 0.146], [3.057, 0.437, 5.486], [10.937, 4.821, 1.161], [1.363, 10.484, 3.101], [11.843, 8.464, 5.715], [10.567, 1.365, 11.357], [0.715, 7.961, 7.836], [3.364, 2.537, 8.641], [11.58, 10.504, 4.563], [6.145, 8.725, 2.626], [10.336, 3.757, 11.215], [4.183, 11.51, 10.805], [8.58, 7.588, 0.978], [11.302, 9.967, 8.301], [0.312, 1.485, 7.002], [8.952, 1.747, 2.598], [7.186, 7.899, 10.859], [9.615, 9.625, 3.642], [2.495, 2.664, 2.312], [5.522, 10.283, 8.334], [11.219, 10.069, 0.331], [9.146, 9.932, 1.42], [0.497, 11.763, 1.177], [4.304, 8.482, 10.989], [1.813, 2.664, 10.438], [11.934, 6.573, 9.779], [10.788, 0.223, 5.776], [7.289, 4.049, 8.99], [1.861, 2.557, 5.452], [2.201, 6.037, 4.595], [0.607, 7.434, 3.766], [3.522, 4.861, 2.986], [11.126, 3.253, 7.87], [1.458, 5.759, 6.797], [3.925, 7.582, 5.057], [5.568, 4.65, 4.098], [0.742, 0.577, 11.006], [8.446, 0.412, 8.403], [5.021, 5.606, 6.138], [5.909, 1.197, 2.555], [3.118, 4.123, 6.886], [4.191, 10.737, 0.907], [11.485, 4.889, 6.216], [6.159, 0.45, 7.935], [8.681, 4.065, 2.084], [8.957, 7.218, 4.259], [0.003, 4.187, 9.753], [11.96, 3.386, 4.462], [10.182, 6.878, 6.149]]}}, "run_times": ["melt and quenches on learned NEPs in LAMMPS, and an anneal on PET-MAD-S 1.6, 6 runs (105 to 108 atoms): 4,857 to 6,970 s each on 4 vCPUs (AMD EPYC).", "r²SCAN+rVV10 relaxation in VASP, 6 runs (105 to 108 atoms): 425 to 1,924 s each on 16 vCPUs (AMD EPYC).", "r²SCAN response to a field in VASP (105 atoms): 2,877 s on 16 vCPUs (AMD EPYC).", "r²SCAN+rVV10 force constants in VASP (105 atoms): 1,168 s on 16 vCPUs (AMD EPYC).", "r²SCAN+rVV10 elastic constants in VASP, 6 runs (105 to 108 atoms): 952 to 1,846 s each on 16 vCPUs (AMD EPYC).", "HSE06 levels in VASP, 4 runs (105 to 108 atoms): 110 to 285 s each on 16 vCPUs (AMD EPYC).", "r²SCAN optical spectrum in VASP, 4 runs (105 to 108 atoms): 530 to 710 s each on 16 vCPUs (AMD EPYC).", "r²SCAN response to a field in VASP, with no result, 3 runs: 83 to 116 s each on 16 vCPUs (AMD EPYC)."]}